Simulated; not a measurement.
{"series": "cyclo[CCHCHCHCH]* → CHCHCHCHC*, on the clean faces of conductors", "what_changes": "the face", "about": "These values are gathered from the members' own records, and the series may have further members that aren't given here. A pair of members is compared in the methods that have both. The methods disagree on it if two put it in opposite orders, each by more than any stated margin, and it's otherwise too close to tell if one is within that margin. Signs are counted likewise. A percentage is null where the mean size is within the margin. Agreement between methods doesn't show that they're right.", "quantities": [{"quantity": "the reaction's energy, in eV", "methods_and_checks": ["Plane-wave PAW DFT. rev-vdW-DF2 made the structures and vibrations, from starts that learned potentials proposed, and r²SCAN+rVV10, optB88-vdW and RPBE are single points on those structures. optB88-vdW is close kin to rev-vdW-DF2, so their agreement shows little, and RPBE has no dispersion, so it binds large fragments too weakly. A star marks what is adsorbed. Each fragment is alone in its cell on a clean face, where a film that grows is crowded and rough. Energies are electronic, with no zero-point energy unless they say so. Against 9 binding energies of H, O and small molecules on Ru, Rh and Ir, derived from measurements, the mean absolute error was 0.33 eV (29% of the mean size) in rev-vdW-DF2, 0.49 (43%) in r²SCAN+rVV10, 0.33 (29%) in optB88-vdW and 0.29 (25%) in RPBE. In rev-vdW-DF2, all of them were too strong. RPBE's error is mostly that of NH₃ and two alkanes, which it binds too weakly or not at all. In rev-vdW-DF2, 7 differences between them of over 0.2 eV (0.61 on average) were 25% off, and 100% had the right sign. So rev-vdW-DF2 missed our pass mark (0.2 eV and 25%, with differences under 50% off and 85% right in sign). Trends between faces are barely tested. No measured case had a halogen, a precursor or a large ligand, or was on Mo or a compound."], "members": [{"member": "C54-TiSi₂(111)", "note": "cyclo[CCHCHCHCH]* moves an atom of the slab by 1.14 Å, so it doesn't simply lie on the face as that was cut. CHCHCHCHC* moves an atom of the slab by 1.07 Å, so it doesn't simply lie on the face as that was cut.", "rev-vdW-DF2": 0.01, "r²SCAN+rVV10": -0.05, "optB88-vdW": -0.12, "RPBE": -0.33}, {"member": "C54-TiSi₂(131)", "rev-vdW-DF2": 0.48, "r²SCAN+rVV10": 0.42, "optB88-vdW": 0.48, "RPBE": 0.66}, {"member": "Co(0001)", "rev-vdW-DF2": -0.53, "r²SCAN+rVV10": -0.41, "optB88-vdW": -0.5, "RPBE": -0.4}, {"member": "CsCl-type RuSi(110)", "note": "CHCHCHCHC* moves an atom of the slab by 1.34 Å, so it doesn't simply lie on the face as that was cut.", "rev-vdW-DF2": 0.21, "r²SCAN+rVV10": 0.17, "optB88-vdW": 0.01, "RPBE": 0.22}, {"member": "HfSi(210)", "rev-vdW-DF2": 0.33, "r²SCAN+rVV10": 0.29, "optB88-vdW": 0.33, "RPBE": 0.52}, {"member": "Ir(111)", "rev-vdW-DF2": -0.77, "r²SCAN+rVV10": -0.87, "optB88-vdW": -0.73, "RPBE": -0.75}, {"member": "Ir(211)", "rev-vdW-DF2": -0.24, "r²SCAN+rVV10": -0.19, "optB88-vdW": -0.29, "RPBE": -0.46}, {"member": "IrAl(110)", "rev-vdW-DF2": 0.24, "r²SCAN+rVV10": 0.13, "optB88-vdW": 0.3, "RPBE": 0.46}, {"member": "Mo(321)", "rev-vdW-DF2": -0.5, "r²SCAN+rVV10": -0.57, "optB88-vdW": -0.32, "RPBE": 0.07}, {"member": "Mo₅Si₃(110)", "rev-vdW-DF2": 0.01, "r²SCAN+rVV10": 0.04, "optB88-vdW": 0.02, "RPBE": 0.14}, {"member": "Ni(111)", "rev-vdW-DF2": -0.25, "r²SCAN+rVV10": -0.37, "optB88-vdW": -0.23, "RPBE": -0.17}, {"member": "NiAl(110)", "rev-vdW-DF2": 0.27, "r²SCAN+rVV10": 0.12, "optB88-vdW": 0.27, "RPBE": 0.19}, {"member": "NiSi(010)", "note": "CHCHCHCHC* moves an atom of the slab by 1.04 Å, so it doesn't simply lie on the face as that was cut.", "rev-vdW-DF2": -0.34, "r²SCAN+rVV10": -0.38, "optB88-vdW": -0.38, "RPBE": -0.17}, {"member": "Pt(111)", "rev-vdW-DF2": -0.52, "r²SCAN+rVV10": -0.66, "optB88-vdW": -0.46, "RPBE": -0.45}, {"member": "PtSi(011)", "note": "CHCHCHCHC* moves an atom of the slab by 1.25 Å, so it doesn't simply lie on the face as that was cut.", "rev-vdW-DF2": 0.69, "r²SCAN+rVV10": 0.58, "optB88-vdW": 0.59, "RPBE": 0.51}, {"member": "Rh(111)", "rev-vdW-DF2": -0.57, "r²SCAN+rVV10": -0.67, "optB88-vdW": -0.51, "RPBE": -0.5}, {"member": "RhAl(110)", "rev-vdW-DF2": 0.53, "r²SCAN+rVV10": 0.47, "optB88-vdW": 0.61, "RPBE": 0.5}, {"member": "Ru(0001)", "rev-vdW-DF2": -0.91, "r²SCAN+rVV10": -1.05, "optB88-vdW": -0.84, "RPBE": -0.83}, {"member": "Ru(10-15)", "rev-vdW-DF2": -0.15, "r²SCAN+rVV10": -0.16, "optB88-vdW": -0.05, "RPBE": -0.06}, {"member": "RuAl(110)", "rev-vdW-DF2": -0.31, "r²SCAN+rVV10": -0.28, "optB88-vdW": -0.36, "RPBE": -0.33}, {"member": "TiN(100)", "rev-vdW-DF2": 1.48, "r²SCAN+rVV10": 1.59, "optB88-vdW": 1.49, "RPBE": 1.42}, {"member": "TiSi(210)", "rev-vdW-DF2": 0.34, "r²SCAN+rVV10": 0.31, "optB88-vdW": 0.35, "RPBE": 0.53}, {"member": "W(110)", "rev-vdW-DF2": -1.03, "r²SCAN+rVV10": -1.13, "optB88-vdW": -1.03, "RPBE": -1.02}, {"member": "ZrSi₂(021)", "rev-vdW-DF2": 0.36, "r²SCAN+rVV10": 0.25, "optB88-vdW": 0.32, "RPBE": 0.28}, {"member": "hexagonal MoSi₂(10-11)", "rev-vdW-DF2": -0.22, "r²SCAN+rVV10": -0.27, "optB88-vdW": -0.26, "RPBE": -0.23}, {"member": "tetragonal MoSi₂(112)", "note": "CHCHCHCHC* moves an atom of the slab by 1.31 Å, so it doesn't simply lie on the face as that was cut.", "rev-vdW-DF2": -0.31, "r²SCAN+rVV10": -0.44, "optB88-vdW": -0.37, "RPBE": -0.12}, {"member": "η₂-CuAl(001)", "rev-vdW-DF2": 1.08, "r²SCAN+rVV10": 1.04, "optB88-vdW": 0.99, "RPBE": 0.93}, {"member": "θ-CuAl₂(101)", "rev-vdW-DF2": 0.63, "r²SCAN+rVV10": 0.6, "optB88-vdW": 0.58, "RPBE": 0.95}], "agreement": {"margin": 0.05, "all methods but RPBE": {"on_each_member's_sign": {"agree": 24, "disagree": 0, "too_close_to_tell": 4}, "on_each_pair's_order": {"agree": 339, "disagree": 5, "too_close_to_tell": 34}}, "all methods": {"on_each_member's_sign": {"agree": 23, "disagree": 1, "too_close_to_tell": 4}, "on_each_pair's_order": {"agree": 312, "disagree": 30, "too_close_to_tell": 36}}, "r²SCAN+rVV10 against rev-vdW-DF2": {"on_each_member's_sign": {"agree": 26, "disagree": 0, "too_close_to_tell": 2}, "on_each_pair's_order": {"agree": 351, "disagree": 1, "too_close_to_tell": 26}, "mean_difference": -0.0536, "mean_absolute_difference_as_percent_of_the_mean_size": 16.4, "mean_absolute_difference_in_changes_between_members_as_percent_of_their_mean_size": 11.8}, "optB88-vdW against rev-vdW-DF2": {"on_each_member's_sign": {"agree": 24, "disagree": 0, "too_close_to_tell": 4}, "on_each_pair's_order": {"agree": 347, "disagree": 2, "too_close_to_tell": 29}, "mean_difference": -0.00429, "mean_absolute_difference_as_percent_of_the_mean_size": 11.9, "mean_absolute_difference_in_changes_between_members_as_percent_of_their_mean_size": 12.7}, "RPBE against rev-vdW-DF2": {"on_each_member's_sign": {"agree": 25, "disagree": 1, "too_close_to_tell": 2}, "on_each_pair's_order": {"agree": 323, "disagree": 22, "too_close_to_tell": 33}, "mean_difference": 0.0554, "mean_absolute_difference_as_percent_of_the_mean_size": 29.2, "mean_absolute_difference_in_changes_between_members_as_percent_of_their_mean_size": 29.3}}}, {"quantity": "the barrier, as the rise from the reactants to the highest of them, the top and the products, in eV", "methods_and_checks": ["Plane-wave PAW DFT. rev-vdW-DF2 made the structures and vibrations, from starts that learned potentials proposed, and r²SCAN+rVV10, optB88-vdW and RPBE are single points on those structures. optB88-vdW is close kin to rev-vdW-DF2, so their agreement shows little, and RPBE has no dispersion, so it binds large fragments too weakly. A star marks what is adsorbed. Each fragment is alone in its cell on a clean face, where a film that grows is crowded and rough. Energies are electronic, with no zero-point energy unless they say so. Against 15 barriers of small molecules on Ru, Rh, Ir and NiAl, derived from measurements (three are those of functionals that match molecular beams, one of them RPBE), the mean absolute error was 0.41 eV (46% of the mean size) in rev-vdW-DF2, 0.50 (55%) in r²SCAN+rVV10, 0.35 (39%) in optB88-vdW and 0.16 (18%) in RPBE. On average rev-vdW-DF2 put the 7 from the gas 0.56 eV (77%) too low, the 5 splittings on the surface 0.29 eV (31%) too low and the 3 recombinations 0.28 eV (22%) too high. In rev-vdW-DF2, 29 differences between them of over 0.2 eV (0.87 on average) were 58% off, and 86% had the right sign. So rev-vdW-DF2 missed our pass mark (0.2 eV and 25%, with differences under 50% off and 85% right in sign). RPBE met it. Trends between faces are barely tested. No measured case had a halogen, a precursor or a large ligand, or was on Mo or a silicide."], "members": [{"member": "C54-TiSi₂(111)", "note": "cyclo[CCHCHCHCH]* moves an atom of the slab by 1.14 Å, so it doesn't simply lie on the face as that was cut. CHCHCHCHC* moves an atom of the slab by 1.07 Å, so it doesn't simply lie on the face as that was cut.", "rev-vdW-DF2": 1.43, "r²SCAN+rVV10": 1.47, "optB88-vdW": 1.45, "RPBE": 1.41}, {"member": "C54-TiSi₂(131)", "rev-vdW-DF2": 1.73, "r²SCAN+rVV10": 1.78, "optB88-vdW": 1.72, "RPBE": 1.75}, {"member": "Co(0001)", "rev-vdW-DF2": 0.38, "r²SCAN+rVV10": 0.42, "optB88-vdW": 0.46, "RPBE": 0.49}, {"member": "CsCl-type RuSi(110)", "note": "CHCHCHCHC* moves an atom of the slab by 1.34 Å, so it doesn't simply lie on the face as that was cut.", "rev-vdW-DF2": 1.29, "r²SCAN+rVV10": 1.36, "optB88-vdW": 1.35, "RPBE": 1.38}, {"member": "HfSi(210)", "rev-vdW-DF2": 1.84, "r²SCAN+rVV10": 1.92, "optB88-vdW": 1.85, "RPBE": 1.93}, {"member": "Ir(111)", "rev-vdW-DF2": 0.88, "r²SCAN+rVV10": 0.86, "optB88-vdW": 0.92, "RPBE": 0.9}, {"member": "Ir(211)", "rev-vdW-DF2": 1.07, "r²SCAN+rVV10": 1.06, "optB88-vdW": 1.13, "RPBE": 1.06}, {"member": "IrAl(110)", "rev-vdW-DF2": 0.84, "r²SCAN+rVV10": 0.77, "optB88-vdW": 0.88, "RPBE": 1.01}, {"member": "Mo(321)", "rev-vdW-DF2": 1.06, "r²SCAN+rVV10": 1.11, "optB88-vdW": 1.24, "RPBE": 1.59}, {"member": "Mo₅Si₃(110)", "rev-vdW-DF2": 1.0, "r²SCAN+rVV10": 1.14, "optB88-vdW": 1.06, "RPBE": 1.17}, {"member": "Ni(111)", "rev-vdW-DF2": 0.58, "r²SCAN+rVV10": 0.61, "optB88-vdW": 0.65, "RPBE": 0.7}, {"member": "NiAl(110)", "rev-vdW-DF2": 1.16, "r²SCAN+rVV10": 1.16, "optB88-vdW": 1.19, "RPBE": 1.22}, {"member": "NiSi(010)", "note": "CHCHCHCHC* moves an atom of the slab by 1.04 Å, so it doesn't simply lie on the face as that was cut.", "rev-vdW-DF2": 1.4, "r²SCAN+rVV10": 1.45, "optB88-vdW": 1.49, "RPBE": 1.58}, {"member": "Pt(111)", "rev-vdW-DF2": 1.26, "r²SCAN+rVV10": 1.33, "optB88-vdW": 1.23, "RPBE": 1.21}, {"member": "PtSi(011)", "note": "CHCHCHCHC* moves an atom of the slab by 1.25 Å, so it doesn't simply lie on the face as that was cut.", "rev-vdW-DF2": 2.1, "r²SCAN+rVV10": 2.19, "optB88-vdW": 2.06, "RPBE": 2.14}, {"member": "Rh(111)", "rev-vdW-DF2": 0.85, "r²SCAN+rVV10": 0.87, "optB88-vdW": 0.9, "RPBE": 0.89}, {"member": "RhAl(110)", "note": "On a rigid slab the saddle has no imaginary mode, so its lowest one is left out of the rates.", "rev-vdW-DF2": 1.11, "r²SCAN+rVV10": 1.1, "optB88-vdW": 1.17, "RPBE": 1.19}, {"member": "Ru(0001)", "rev-vdW-DF2": 0.58, "r²SCAN+rVV10": 0.6, "optB88-vdW": 0.62, "RPBE": 0.61}, {"member": "Ru(10-15)", "rev-vdW-DF2": 0.74, "r²SCAN+rVV10": 0.77, "optB88-vdW": 0.78, "RPBE": 0.78}, {"member": "RuAl(110)", "rev-vdW-DF2": 0.54, "r²SCAN+rVV10": 0.51, "optB88-vdW": 0.58, "RPBE": 0.73}, {"member": "TiN(100)", "rev-vdW-DF2": 1.86, "r²SCAN+rVV10": 1.93, "optB88-vdW": 1.9, "RPBE": 2.0}, {"member": "TiSi(210)", "rev-vdW-DF2": 1.72, "r²SCAN+rVV10": 1.78, "optB88-vdW": 1.73, "RPBE": 1.82}, {"member": "W(110)", "rev-vdW-DF2": 0.41, "r²SCAN+rVV10": 0.45, "optB88-vdW": 0.42, "RPBE": 0.42}, {"member": "ZrSi₂(021)", "rev-vdW-DF2": 0.97, "r²SCAN+rVV10": 1.01, "optB88-vdW": 0.98, "RPBE": 1.07}, {"member": "hexagonal MoSi₂(10-11)", "rev-vdW-DF2": 1.19, "r²SCAN+rVV10": 1.31, "optB88-vdW": 1.22, "RPBE": 1.33}, {"member": "tetragonal MoSi₂(112)", "note": "CHCHCHCHC* moves an atom of the slab by 1.31 Å, so it doesn't simply lie on the face as that was cut. ", "rev-vdW-DF2": 0.82, "r²SCAN+rVV10": 0.77, "optB88-vdW": 0.81, "RPBE": 0.84}, {"member": "η₂-CuAl(001)", "rev-vdW-DF2": 2.42, "r²SCAN+rVV10": 2.5, "optB88-vdW": 2.46, "RPBE": 2.61}, {"member": "θ-CuAl₂(101)", "rev-vdW-DF2": 1.66, "r²SCAN+rVV10": 1.51, "optB88-vdW": 1.71, "RPBE": 1.74}], "agreement": {"margin": 0.05, "all methods but RPBE": {"on_each_member's_sign": {"agree": 28, "disagree": 0}, "on_each_pair's_order": {"agree": 342, "disagree": 1, "too_close_to_tell": 35}}, "all methods": {"on_each_member's_sign": {"agree": 28, "disagree": 0}, "on_each_pair's_order": {"agree": 334, "disagree": 10, "too_close_to_tell": 34}}, "r²SCAN+rVV10 against rev-vdW-DF2": {"on_each_member's_sign": {"agree": 28, "disagree": 0}, "on_each_pair's_order": {"agree": 348, "disagree": 1, "too_close_to_tell": 29}, "mean_difference": 0.0304, "mean_absolute_difference_as_percent_of_the_mean_size": 4.7, "mean_absolute_difference_in_changes_between_members_as_percent_of_their_mean_size": 10.8}, "optB88-vdW against rev-vdW-DF2": {"on_each_member's_sign": {"agree": 28, "disagree": 0}, "on_each_pair's_order": {"agree": 350, "disagree": 0, "too_close_to_tell": 28}, "mean_difference": 0.0382, "mean_absolute_difference_as_percent_of_the_mean_size": 3.8, "mean_absolute_difference_in_changes_between_members_as_percent_of_their_mean_size": 7.3}, "RPBE against rev-vdW-DF2": {"on_each_member's_sign": {"agree": 28, "disagree": 0}, "on_each_pair's_order": {"agree": 340, "disagree": 7, "too_close_to_tell": 31}, "mean_difference": 0.0957, "mean_absolute_difference_as_percent_of_the_mean_size": 8.6, "mean_absolute_difference_in_changes_between_members_as_percent_of_their_mean_size": 17.6}}}]}